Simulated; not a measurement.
{"formula": "Fr2PuO2Cl4", "space_group": "C2/m", "property": "refractive index and optical absorption", "method": {"name": "r²SCAN+rVV10 by independent particles, moved to HSE06's gap, without excitons, local fields, phonons or spin–orbit coupling", "program": "dft", "known_error": "We have no test on magnets, and in our tests on 54 other crystals with direct gaps over 1.2 eV, it missed the refractive index measured below the gap by 3% on average."}, "notes": ["Spin–orbit coupling, which is left out, splits a partly filled f shell, and may change the gap and this spectrum markedly.", "The onsets share the error of HSE06's gap. We have no test on such magnets, and in our tests on four magnetic dioxides of actinides HSE06 missed the measured gap by 0.3 eV on average.", "Coordinates of k are in the reciprocal axes of the conventional cell.", "The remaining notes are on the crystal's structure and ground state.", "Nearly all the compounds of Fr from which the hull is built are copies of like elements' compounds, so a missing competing phase is likelier than usual.", "A partly filled 5f shell has several states in r²SCAN, and a calculation can end in one that is up to 0.1 eV per atom above the lowest, with another gap and another ranking of the magnetic orders.", "r²SCAN puts the filled 5f levels of plutonium too high and the empty ones too low, so the real gap may be much wider than r²SCAN's, as it was by 1.5 to 2 eV in our tests of three dioxides.", "r²SCAN+rVV10 can choose the wrong magnetic order, or give one to a crystal that really has none."], "caution": "Some of these results are doubtful; see the notes after them.", "values": {"refractive_index_at_long_wavelengths": 1.77, "electronic_permittivity": 3.13, "refractive_index_at_589_nm": 1.81, "refractive_index_at_589_nm_by_polarisation": {"at 47° from a": 1.8, "at 36° from c": 1.81, "along b": 1.83}, "birefringence_at_long_wavelengths": 0.016, "birefringence_at_589_nm": 0.034, "abbe_number": 20, "onset_of_direct_absorption_at_1_per_μm_eV": 2.95, "onset_above_band_gap_eV": 0.17, "onset_of_direct_absorption_at_10_per_μm_eV": 3.69, "direct_absorption_at_589_nm_per_μm": 0, "efficiency_of_an_ideal_solar_cell_0.5_μm_thick_by_direct_absorption_percent": 3.3}, "structure": {"cell": {"a": 11.947, "b": 7.688, "c": 5.874, "beta": 100.25}, "sites": [["Fr", "4i", 0.3361, 0, 0.6795], ["Pu", "2a", 0, 0, 0], ["O", "4i", 0.1134, 0, 0.2328], ["Cl", "8j", 0.0998, 0.2501, 0.7946]], "relaxed_in": "r²SCAN+rVV10", "starting_structure": "a guess, made by putting other elements into another crystal's structure, with its cell estimated from like compounds, by learned potentials and a fit to DFT's volumes"}, "ground_state": {"method": "r²SCAN+rVV10", "program": "dft", "energy_above_hull_meV_per_atom": 0, "magnetic_order": "ferromagnetic", "kind_of_order_is_decided_in_this_method": false}, "notes_on_the_results": {"notes": ["Every transition is moved up by 1.45 eV, which makes the least direct gap 2.88 eV, as in HSE06. The band gap in HSE06 is 2.78 eV, and without phonons nothing is absorbed between the two.", "The transition across r²SCAN+rVV10's least direct gap, at the zone-boundary point k = (0, 0, 0.5), is forbidden or nearly so: its Kane energy 2|p|²/m is under 0.01 eV. No transition at that point up to 3.0 eV higher has a mean Kane energy of 1 eV.", "Some polarisation reaches 1 per μm at 2.93 eV, but from 3.07 to 3.25 eV none does, and only at 4.49 eV do they all. The first polarisation lies along b and the last at 44° from c, 90° apart. In between, the strongest absorption falls back to 0.02 per μm, at 3.14 eV.", "Up to 10 eV, the mean ε₂, smoothed by 0.1 eV, has 6 peaks, of which the lowest in energy and the most prominent are 0.99 at 3.8 eV, 1.4 at 5.2 eV, 2.6 at 7.7 eV and 2.8 at 8.7 eV.", "Sunlight (AM1.5G) offers 3.3 mA/cm² above the band gap of 2.78 eV, of which a film 500 nm thick on a mirror, with no reflection at its front, absorbs 1.5 by direct transitions. With only the radiative loss of a perfect absorber with that gap, a film's efficiency would be 3.3%. That is as uncertain as the absorption near the edge.", "The shift exceeds the gap that it corrects, so the strength of the absorption near the edge is uncertain. Where that absorption is strong, the index is uncertain too, even at long wavelengths. In a magnet one shift for all transitions is crude, and those within an ion's own shell, which colour many such crystals, are missing. With Pu, spin–orbit coupling could lower the edge by anything from almost nothing to about 1.2 eV, and no value from this spectrum is corrected for that. If p, d or f levels of Pu form a band edge, spin–orbit coupling mixes them, which can brighten a weak or forbidden transition, though not one that parity forbids, and can shrink the spread between polarisations. r²SCAN+rVV10 misplaces the f levels of Pu, so the transitions from or to them are unreliable.", "A weaker band lies below the main absorption, and the onset at 1 per μm may be either's.", "The remaining notes are on the crystal's structure and ground state.", "The ground state's moments on plutonium are the spins alone, without the orbital moments that spin–orbit coupling brings. The real moments on plutonium, and their order, may be quite different, or they may vanish.", "The magnetic order is undecided, since the lowest states are too close to rank with confidence.", "The gap depends on the order: in r²SCAN+rVV10 and on the same k-points, another state, with opposed spins and no net moment, has a gap that is 0.06 eV wider."]}, "run_times": {"this_property": ["HSE06 single point with band energies, 2 runs (9 atoms, 36 k-points, bands at 4 k-points, spin-polarised): 7.8 to 13 min each on 16 vCPUs (Intel Xeon).", "PBEsol+U single point, 3 runs (9 atoms, 8 k-points, spin-polarised): 14 to 48 s each on 4 vCPUs (Intel Xeon), summing to 92 s.", "PBEsol+U search for the lowest filling of the orbitals (9 atoms, 8 k-points, spin-polarised, light settings): 55 s on 4 vCPUs (Intel Xeon).", "r²SCAN+rVV10 single point with independent-particle optics, 2 runs (9 atoms, 196 k-points, spin-polarised): 74 s (1 k-point for the optics, 27 empty bands) and 8.5 min (60 empty bands, k·p interpolation between the k-points) on 16 vCPUs (Intel Xeon).", "Together these used 8.3 vCPU-hours."]}}